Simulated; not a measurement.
{"material": "amorphous SiO₂/largely crystalline HfO₂ with an oxide layer of 75% Sr and 25% Al", "family": "dipole layers between amorphous silica and largely crystalline hafnia", "design": {"dopant": "Al", "codopant": "Sr", "share": 75}, "added_cations_1e14_per_cm2": {"Al": 1.81, "Sr": 5.44}, "method": "Learned potentials made this structure. NEP89 quenched the two films, and PET-MAD relaxed them, and then, with every mass set to 25 u, melted the middle of the stack at 5000 K, held it at 3200 K for 4.5 ps, cooled it to 1400 K in 9 ps and then to 100 K, and relaxed it. r²SCAN at 500 eV (PAW, Γ point, dipole correction) then relaxed it for up to 12 steps, towards 0.12 eV/Å. Atoms tagged 0 stayed where the potentials put them, and those tagged 2 moved as one body. The undoped stacks' and crystalline oxides' values were calculated beforehand in the DFT code, with the same PAW files. A threshold shift is the vacuum step of a blank, which is the same stack with a layer of HfO₂, less this stack's.", "check_against_measurements": "This method missed its check: for six elements, differences between mean shifts were 0.32 V off, where 0.25 was allowed and predicting no change gives 0.44. That supports a large change's direction, and not its size. The other quantities are unchecked. Measured with Al alone, in other stacks: +40 mV for each 10¹⁴/cm² (Suarez-Segovia et al., IEEE Electron Device Letters), and +0.12 V for 0.56 nm of its oxide (Zheng et al., IEEE Transactions on Electron Devices, 2022). Measured with Sr alone, in other stacks: the most negative of five caps of unknown dose (Kirsch et al., Applied Physics Letters, 2008), whose shifts were 0.25 to 0.6 V in size (Sivasubramani et al., VLSI Symposium 2007).", "limits": "There is no silicon channel, gate metal or fixed charge, and the layer was put at the interface by hand. The potentials have no explicit long-range electrostatics. PET-MAD's energies favour large dipoles more than r²SCAN's do, so it probably exaggerates differences between layers. The slab's free faces can set its gap. The melt's height is fixed by an assumed volume for each oxide, which the added thickness mostly repeats.", "note": "This is one small glass. Its step scatters from glass to glass by 0.6 to 1.2 V, depending on the layer, so only the mean of many is a prediction. A state's shares are as the DFT code divides it among the atoms, and another division would give other shares.", "zero_of_the_shifts": "The blank only adds HfO₂ to HfO₂, which should shift nothing, yet its vacuum step lies 0.26 ± 0.05 V from that of the stack with no layer, for an unknown cause. So the zero of these shifts is unsure by about that much, and those from the blank were mostly more negative than the measured ones.", "threshold_shift_of_all_cells_V": {"mean": -0.864, "standard_error": 0.083, "cells": 128, "mean_from_the_stack_with_no_layer": -0.599}, "r2SCAN": {"vacuum_step_hafnia_less_silica_eV": -0.553, "slab_gap_eV": 4.016, "highest_filled_state_shares": {"O": 0.91, "Si": 0.0, "Hf": 0.04, "Sr": 0.04, "Al": 0.0}, "lowest_empty_state_shares": {"O": 0.55, "Si": 0.05, "Hf": 0.04, "Sr": 0.34, "Al": 0.01}, "threshold_shift_V": -1.137, "largest_force_left_eV_per_angstrom": 0.076, "dopants": {"Al": {"effective_coordination_number": 3.97, "oxygen_bond_angstrom": 1.771, "share_of_its_oxygens_on_Si": 0.71, "share_of_its_oxygens_on_Hf": 0.0}, "Sr": {"effective_coordination_number": 5.16, "oxygen_bond_angstrom": 2.562, "share_of_its_oxygens_on_Si": 0.56, "share_of_its_oxygens_on_Hf": 0.6}}, "Si_O_Si_bridges": 41, "oxygens_on_one_Si": 14, "O_O_bonds": 0}, "structure_from_the_learned_potentials": {"cell_angstrom": [10.5, 10.5, 29.0], "elements": "O O O O O O O O O Si O O Si Si O Si Si Si O O O O O O O Si O O O O O Si O O O O O O O O O O Si Si Si O Si O O O Si O O O Si Si O O Si Si Si O Si O Si Si O O Si O Si Si O Hf O O O O O O O Hf Hf O O O Hf Hf O Hf O O O Hf Hf O Hf O O O Hf O O O O O O Hf O O O O Hf O O Hf O Hf Hf O O O O Hf O Hf O O O O O Hf O Hf Hf O Hf Hf O Hf O Hf O O O Sr Sr O O Sr O Al O Sr O Sr Sr Al O O O", "tags": "10010001001010111010110111011000110111100011001000000010111011111011000022212112122111212112221111111212121121222111112212211211122222122122212211111111111111111", "positions_angstrom": [[2.35, 2.509, 10.468], [7.977, 2.748, 6.928], [0.426, 9.484, 7.51], [5.122, 7.531, 13.024], [2.584, 2.646, 5.8], [4.185, 0.449, 6.261], [9.515, 9.741, 5.323], [1.718, 5.822, 9.966], [2.039, 4.202, 7.827], [7.746, 1.691, 8.123], [10.477, 10.407, 12.193], [6.371, 1.012, 7.666], [3.175, 1.846, 9.207], [0.568, 9.525, 5.884], [6.392, 3.768, 13.309], [5.082, 4.355, 9.328], [1.637, 6.012, 11.562], [9.56, 9.828, 8.298], [6.244, 10.133, 10.317], [1.297, 8.131, 5.386], [8.521, 6.166, 10.201], [3.877, 0.512, 9.773], [8.597, 4.931, 5.686], [8.746, 8.218, 11.992], [7.501, 1.992, 9.716], [2.35, 2.959, 12.053], [0.085, 3.268, 6.298], [8.311, 5.758, 12.83], [5.151, 4.196, 10.948], [8.351, 9.051, 7.542], [9.152, 0.88, 8.128], [5.559, 10.349, 6.919], [3.84, 2.839, 12.729], [0.127, 6.447, 11.873], [2.138, 6.81, 7.562], [3.639, 9.546, 13.196], [9.598, 9.443, 9.856], [5.936, 1.714, 11.838], [1.925, 4.551, 12.24], [9.245, 4.48, 8.27], [2.243, 1.184, 7.953], [7.773, 6.522, 7.637], [9.021, 6.612, 11.694], [3.863, 8.225, 12.266], [9.147, 3.828, 6.762], [1.614, 5.299, 5.504], [5.358, 3.212, 12.237], [8.038, 7.598, 5.301], [1.598, 0.23, 5.551], [6.657, 4.666, 8.897], [1.607, 3.85, 6.308], [4.051, 5.562, 8.82], [10.165, 6.702, 6.666], [6.602, 9.758, 5.78], [6.965, 0.976, 10.857], [1.216, 6.734, 6.227], [1.327, 2.172, 13.018], [3.467, 4.461, 15.369], [4.811, 9.699, 9.696], [2.69, 1.112, 6.383], [4.734, 4.047, 16.221], [2.619, 7.128, 12.207], [9.304, 9.66, 11.439], [4.183, 8.562, 10.656], [0.034, 0.618, 16.008], [8.066, 5.465, 8.818], [4.367, 2.94, 8.798], [8.059, 0.211, 11.789], [8.619, 6.443, 6.265], [5.19, 9.317, 8.151], [2.451, 5.576, 8.575], [8.099, 9.102, 5.931], [5.586, 3.959, 21.882], [4.116, 7.459, 23.269], [2.82, 2.212, 23.644], [4.294, 5.684, 19.811], [5.262, 9.209, 23.695], [7.006, 5.751, 20.007], [6.975, 3.859, 18.151], [8.115, 3.96, 21.692], [9.611, 0.831, 17.381], [6.702, 5.709, 22.173], [1.452, 2.212, 22.169], [1.698, 2.299, 20.043], [9.474, 5.72, 19.646], [9.701, 3.873, 17.902], [1.453, 9.211, 22.167], [0.466, 5.716, 18.137], [0.014, 2.209, 23.696], [3.096, 0.412, 19.598], [7.033, 7.433, 17.946], [2.821, 9.214, 23.642], [2.819, 5.715, 23.643], [4.116, 0.459, 23.272], [8.416, 3.951, 19.563], [4.194, 2.233, 19.795], [3.045, 4.016, 19.597], [5.275, 9.246, 15.97], [4.347, 0.525, 17.895], [4.417, 4.008, 17.91], [5.604, 9.199, 17.964], [2.866, 7.461, 21.685], [1.746, 9.121, 20.026], [5.261, 5.708, 23.695], [1.604, 0.436, 18.291], [8.07, 5.712, 23.648], [6.918, 2.14, 20.043], [5.606, 2.157, 18.385], [0.336, 3.962, 21.883], [6.992, 9.211, 19.951], [0.337, 7.461, 21.882], [0.014, 9.211, 23.695], [9.367, 7.46, 23.275], [0.37, 5.844, 16.206], [9.473, 2.113, 19.703], [5.765, 5.755, 18.372], [9.713, 7.515, 17.905], [0.582, 9.074, 18.21], [4.115, 3.958, 23.273], [8.116, 0.461, 21.69], [9.53, 9.379, 19.538], [8.072, 2.213, 23.65], [8.117, 7.46, 21.69], [0.529, 2.292, 18.325], [1.75, 5.713, 20.004], [6.703, 2.211, 22.175], [4.258, 9.195, 19.594], [6.914, 0.527, 17.975], [4.496, 7.345, 17.893], [2.866, 0.461, 21.686], [5.588, 0.461, 21.882], [9.368, 0.459, 23.273], [0.337, 0.461, 21.878], [1.451, 5.712, 22.169], [3.146, 7.432, 19.564], [5.262, 2.21, 23.699], [6.704, 9.21, 22.172], [8.238, 0.453, 19.552], [5.59, 7.46, 21.881], [9.366, 3.96, 23.276], [8.071, 9.213, 23.647], [8.373, 7.525, 19.503], [2.863, 3.961, 21.688], [0.013, 5.711, 23.697], [9.658, 0.922, 14.681], [8.581, 6.309, 15.783], [4.13, 6.977, 15.274], [1.802, 7.459, 18.042], [9.08, 2.744, 12.575], [1.042, 4.024, 14.939], [5.779, 5.342, 16.249], [10.168, 1.458, 13.001], [1.733, 3.975, 18.052], [6.116, 9.623, 13.54], [1.096, 1.87, 16.18], [3.284, 0.407, 15.594], [7.97, 2.436, 16.149], [8.174, 4.041, 13.303], [5.398, 2.544, 16.169], [8.802, 4.154, 14.93], [0.749, 9.67, 16.158]]}, "structure_after_r2SCAN": {"cell_angstrom": [10.5, 10.5, 29.0], "elements": "O O O O O O O O O Si O O Si Si O Si Si Si O O O O O O O Si O O O O O Si O O O O O O O O O O Si Si Si O Si O O O Si O O O Si Si O O Si Si Si O Si O Si Si O O Si O Si Si O Hf O O O O O O O Hf Hf O O O Hf Hf O Hf O O O Hf Hf O Hf O O O Hf O O O O O O Hf O O O O Hf O O Hf O Hf Hf O O O O Hf O Hf O O O O O Hf O Hf Hf O Hf Hf O Hf O Hf O O O Sr Sr O O Sr O Al O Sr O Sr Sr Al O O O", "tags": "10010001001010111010110111011000110111100011001000000010111011111011000022212112122111212112221111111212121121222111112212211211122222122122212211111111111111111", "positions_angstrom": [[2.392, 2.57, 10.374], [7.977, 2.748, 6.928], [0.426, 9.484, 7.51], [5.06, 7.458, 12.828], [2.584, 2.646, 5.8], [4.185, 0.449, 6.261], [9.515, 9.741, 5.323], [1.66, 5.844, 9.926], [2.039, 4.202, 7.827], [7.746, 1.691, 8.123], [10.579, 10.471, 12.005], [6.371, 1.012, 7.666], [3.216, 1.869, 9.15], [0.568, 9.525, 5.884], [6.441, 3.724, 13.198], [5.08, 4.342, 9.286], [1.624, 6.011, 11.522], [9.56, 9.828, 8.298], [6.252, 10.065, 10.348], [1.297, 8.131, 5.386], [8.552, 6.223, 10.151], [3.956, 0.574, 9.749], [8.597, 4.931, 5.686], [8.837, 8.232, 12.0], [7.474, 1.972, 9.707], [2.394, 2.976, 11.958], [0.085, 3.268, 6.298], [8.184, 5.809, 12.721], [5.122, 4.104, 10.892], [8.351, 9.051, 7.542], [9.152, 0.88, 8.128], [5.559, 10.349, 6.919], [3.854, 2.737, 12.673], [0.094, 6.316, 11.905], [2.138, 6.81, 7.562], [3.663, 9.555, 13.05], [9.601, 9.366, 9.821], [5.951, 1.636, 11.834], [2.049, 4.575, 12.159], [9.245, 4.48, 8.27], [2.243, 1.184, 7.953], [7.773, 6.522, 7.637], [9.026, 6.626, 11.652], [3.824, 8.227, 12.134], [9.147, 3.828, 6.762], [1.614, 5.299, 5.504], [5.368, 3.137, 12.182], [8.038, 7.598, 5.301], [1.598, 0.23, 5.551], [6.657, 4.666, 8.897], [1.607, 3.85, 6.308], [4.051, 5.562, 8.82], [10.165, 6.702, 6.666], [6.602, 9.758, 5.78], [6.983, 0.929, 10.842], [1.216, 6.734, 6.227], [1.308, 2.21, 12.849], [3.474, 4.506, 14.989], [4.812, 9.712, 9.676], [2.69, 1.112, 6.383], [4.764, 4.091, 15.802], [2.527, 7.193, 12.137], [9.374, 9.66, 11.391], [4.1, 8.558, 10.531], [0.021, 0.627, 15.644], [8.066, 5.465, 8.818], [4.39, 2.951, 8.683], [8.119, 0.189, 11.738], [8.619, 6.443, 6.265], [5.19, 9.317, 8.151], [2.451, 5.576, 8.575], [8.099, 9.102, 5.931], [5.639, 3.989, 21.434], [4.169, 7.49, 22.821], [2.874, 2.243, 23.196], [4.339, 5.711, 19.38], [5.316, 9.24, 23.246], [7.052, 5.777, 19.567], [7.017, 3.891, 17.703], [8.169, 3.991, 21.244], [9.615, 0.858, 17.022], [6.756, 5.74, 21.724], [1.505, 2.243, 21.721], [1.746, 2.34, 19.598], [9.517, 5.755, 19.234], [9.753, 3.92, 17.485], [1.506, 9.242, 21.719], [0.507, 5.756, 17.734], [0.067, 2.24, 23.248], [3.133, 0.447, 19.155], [7.092, 7.446, 17.509], [2.875, 9.244, 23.193], [2.873, 5.746, 23.195], [4.169, 0.49, 22.824], [8.454, 3.99, 19.125], [4.233, 2.274, 19.368], [3.088, 4.052, 19.149], [5.4, 9.267, 15.603], [4.385, 0.558, 17.47], [4.46, 4.045, 17.487], [5.675, 9.248, 17.591], [2.919, 7.492, 21.236], [1.795, 9.137, 19.586], [5.314, 5.739, 23.246], [1.621, 0.459, 17.88], [8.124, 5.742, 23.2], [6.963, 2.174, 19.594], [5.634, 2.19, 17.967], [0.389, 3.992, 21.434], [7.033, 9.248, 19.486], [0.39, 7.492, 21.433], [0.068, 9.241, 23.246], [9.42, 7.491, 22.826], [0.42, 5.953, 15.806], [9.519, 2.16, 19.293], [5.808, 5.791, 17.947], [9.76, 7.539, 17.511], [0.62, 9.09, 17.795], [4.168, 3.989, 22.824], [8.169, 0.491, 21.242], [9.571, 9.411, 19.122], [8.126, 2.243, 23.201], [8.171, 7.49, 21.242], [0.566, 2.325, 17.917], [1.796, 5.75, 19.549], [6.757, 2.242, 21.726], [4.303, 9.238, 19.184], [6.957, 0.574, 17.536], [4.55, 7.394, 17.492], [2.919, 0.492, 21.238], [5.641, 0.492, 21.434], [9.422, 0.49, 22.825], [0.39, 0.491, 21.43], [1.504, 5.743, 21.72], [3.197, 7.47, 19.13], [5.316, 2.24, 23.251], [6.757, 9.241, 21.724], [8.306, 0.499, 19.098], [5.643, 7.49, 21.433], [9.419, 3.991, 22.828], [8.125, 9.244, 23.199], [8.417, 7.559, 19.075], [2.917, 3.992, 21.24], [0.066, 5.742, 23.249], [9.583, 0.966, 14.363], [8.594, 6.323, 15.413], [3.935, 7.033, 15.067], [1.874, 7.497, 17.586], [9.078, 2.804, 12.212], [1.046, 4.055, 14.712], [5.788, 5.393, 15.83], [10.149, 1.537, 12.74], [1.78, 3.998, 17.59], [6.249, 9.408, 13.363], [1.104, 1.854, 15.796], [3.404, 0.595, 15.095], [7.948, 2.429, 15.756], [8.204, 4.05, 13.059], [5.388, 2.571, 15.742], [8.934, 4.13, 14.627], [0.693, 9.666, 15.756]]}, "run_times": ["melt and quench of 2 cells with the learned potential PET-MAD, 64 runs (161 atoms): 2,512 to 5,317 s each on 4 vCPUs (AMD EPYC, Intel Xeon).", "r²SCAN relaxation, 128 runs (161 atoms): 124 to 1,238 s each on 16 vCPUs (AMD EPYC, Intel Xeon).", "HSE06 single point, 4 runs (161 atoms): 548 to 778 s each on 16 vCPUs (AMD EPYC, Intel Xeon)."]}